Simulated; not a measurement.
{"formula": "HoPtSb", "space_group": "F-43m", "property": "Bader charges", "method": {"name": "r²SCAN, with Bader's analysis of the density", "program": "our DFT code", "known_error": "In our tests on ten compounds of lanthanides with 4f in the core, our DFT code's charge on the lanthanide was 0.03 to 0.08 e higher than VASP's, and no other element's differed by more."}, "notes": ["A Bader charge is not an oxidation state: in a salt it's usually smaller, and in an alloy it also counts how the atoms share the space.", "Our own script averages the atoms' charges, and gives any maximum of the density on a bond between two like atoms of a non-metal or metalloid to those atoms.", "The values leave out spin–orbit coupling.", "The remaining notes are on the crystal's structure and ground state.", "Ho is calculated as trivalent, with its 4f electrons held in the core, so their moment and levels are left out. Its PAW file is pslibrary's, regenerated with an added f projector that was set by agreement with VASP.", "The ground state's band edges weren't searched for again with spin–orbit coupling, so its gap with that may be too wide. The ground state's two gaps alone don't show whether spin–orbit coupling has inverted the bands.", "With spin–orbit coupling a gap in r²SCAN is usually too narrow, unless the bands are inverted, so it needn't be nearer the real one than the gap without.", "The ground state's values with spin–orbit coupling are our DFT code's without it, plus the changes that VASP finds in r²SCAN, since our DFT code can't add it with our PAW files that hold 4f electrons in the core."], "caution": "The crystal's structure or ground state is in some doubt; see the notes after the results.", "values": {"mean_charges_e": {"Ho": 1.67, "Pt": -1.45, "Sb": -0.22}, "mean_basin_volumes_Å3": {"Ho": 16.2, "Pt": 26.0, "Sb": 28.1}}, "structure": {"cell": {"a": 6.548}, "sites": [["Ho", "4a", 0, 0, 0], ["Pt", "4c", 0.25, 0.25, 0.25], ["Sb", "4b", 0.5, 0.5, 0.5]], "relaxed_in": "r²SCAN", "starting_structure": "a calculated one from the Materials Project"}, "ground_state": {"method": "r²SCAN", "program": "our DFT code", "energy_above_hull_meV_per_atom": 0, "magnetic_order_without_4f_moments": "none"}, "notes_on_the_results": {"notes": ["The remaining notes are on the crystal's structure and ground state.", "Without spin–orbit coupling, a narrow gap in r²SCAN of a compound of Sb, Te, Hg or Tl can be too wide as well as too narrow."]}, "run_times": {"this_property": ["Our DFT code, r²SCAN single point with Bader charges (3 atoms, 8×8×8 k-mesh): 6 s on 4 vCPUs (AMD EPYC)."]}}